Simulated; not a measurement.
{"formula": "PdCu14Zn", "space_group": "Amm2", "property": "plasma frequency and Fermi velocity", "method": {"name": "r²SCAN", "program": "The DFT code and BoltzTraP2 26.3.1", "known_error": "In our tests on 28 metals, its plasma frequencies missed the measured ones by 13% in the median and were mostly too high, most of all in the magnets Fe and FeSn, at 1.7 and 2.6 times the measured."}, "notes": ["BoltzTraP2 interpolated the bands from 9996 irreducible k-points. The sums over the Fermi surface are at 300 K, without spin–orbit coupling. The plasma frequency is Drude's, unscreened. All electrons are taken to have one mean free path λ, which isn't calculated. Correlations that make electrons heavier are left out."], "values": {"plasma_frequency_eV": 6.23, "rms_fermi_velocity_1e5_m_per_s": 7.8, "resistivity_times_mean_free_path_1e-16_ohm_m2": 10.8, "lowest_plasma_frequency_eV": 5.58, "highest_plasma_frequency_eV": 6.87, "resistivity_times_mean_free_path_along_best_axis_1e-16_ohm_m2": 9.2, "resistivity_times_mean_free_path_along_worst_axis_1e-16_ohm_m2": 12.6}, "structure": {"cell": {"a": 8.377, "b": 5.08, "c": 8.883}, "sites": [["Pd", "2a", 0, 0, 0], ["Cu", "2b", 0.5, 0, 0.1714], ["Cu", "2b", 0.5, 0, 0.6698], ["Cu", "4c", 0.2503, 0, 0.3346], ["Cu", "4c", 0.2557, 0, 0.8335], ["Cu", "4d", 0, 0.2498, 0.75], ["Cu", "4e", 0.5, 0.2483, 0.4196], ["Cu", "8f", 0.2564, 0.2488, 0.5864], ["Zn", "2a", 0, 0, 0.501]], "relaxed_in": "r²SCAN", "starting_structure": "a calculated one from the Alexandria database"}, "ground_state": {"method": "r²SCAN", "program": "dft", "energy_above_hull_meV_per_atom": 31, "magnetic_order": "none"}, "notes_on_the_results": {"notes": ["The plasma frequency is 6.87 eV along a, 6.18 along b and 5.58 along c, with a root mean square of 6.23. On their own k-mesh, these sums have 0.29 states per eV and atom at the Fermi level.", "The resistivity times λ is 9.20 × 10⁻¹⁶ Ω m² along a, 11.1 along b and 12.6 along c, with a harmonic mean of 10.8."]}, "run_times": {"this_property": ["r²SCAN single point with band energies, 38 runs (16 atoms, 256 k-points): from 38 s (bands at 78 k-points) to 3.0 min (bands at 500 k-points) on 16 vCPUs (Intel Xeon), summing to 73 min.", "BoltzTraP2, band interpolation and Boltzmann transport, 4 runs (16 atoms): from 9 s (8 bands, 78 irreducible k-points) to 16 s (7 bands, 200 irreducible k-points) on 4 vCPUs (AMD EPYC), summing to 52 s.", "BoltzTraP2, band interpolation and Boltzmann transport, 2 runs (16 atoms, 8 bands): 45 s (3,376 irreducible k-points) and 6.4 min (9,996 irreducible k-points) on 32 vCPUs.", "Together these used 23 vCPU-hours."]}}